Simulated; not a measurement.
{"formula": "CaYPd4Ge2", "space_group": "P-6m2", "property": "Bader charges", "method": {"name": "r²SCAN, with Bader's analysis of the density", "program": "our DFT code", "known_error": "In our tests on over 100 crystals, our DFT code's and VASP's mean charges of an element differed by 0.01 e in the median, and by about 0.3 e at most, in perchlorates, where our DFT code's match a calculation with all the electrons."}, "notes": ["Sites are numbered by element in the order of the structure's list, and are given only where an element's atoms differ by 0.05 e or more.", "A Bader charge is not an oxidation state: in a salt it's usually smaller, and in an alloy it also counts how the atoms share the space.", "Our own script averages the atoms' charges, and gives any maximum of the density on a bond between two like atoms of a non-metal or metalloid to those atoms.", "Electrons between the atoms, as in an electride, count as an atom's unless the density has a maximum there."], "structure": {"cell": {"a": 4.346, "c": 9.204}, "sites": [["Ca", "1a", 0, 0, 0], ["Y", "1d", "1/3", "2/3", 0.5], ["Pd", "2g", 0, 0, 0.3303], ["Pd", "2h", "1/3", "2/3", 0.1831], ["Ge", "2i", "2/3", "1/3", 0.2525]], "relaxed_in": "r²SCAN", "starting_structure": "a calculated one from the Open Quantum Materials Database"}, "values": {"mean_charges_e": {"Ca": 1.41, "Y": 1.81, "Pd": -0.78, "Ge": -0.05}, "charges_of_unlike_sites_e": {"Pd1": -0.82, "Pd2": -0.75}, "mean_basin_volumes_Å3": {"Ca": 13.3, "Y": 14.8, "Pd": 21.0, "Ge": 19.2}}, "ground_state": {"method": "r²SCAN", "program": "our DFT code", "energy_above_hull_meV_per_atom": 87, "magnetic_order": "none"}, "run_times": {"this_property": ["Our DFT code, r²SCAN single point with Bader charges (8 atoms, 864 k-points): 47 s on 4 vCPUs (Intel Xeon)."]}}